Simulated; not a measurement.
{"formula": "Ir2S3", "space_group": "Pbcn", "property": "point defect", "of": {"defect": "As on S's site", "site": ["S", "8d", 0.1502, 0.1093, 0.391]}, "method": {"name": "DD-RSH-CAM supercell at one k-point, with the atoms held where r²SCAN left them after a search in PBEsol, and corrected for its size", "program": "VASP 6.6.1, with our DFT code for the band gap and the permittivities, our DFT code for the step to the valence-band top, and pydefect 0.10.1 for the correction", "known_error": "Four deep acceptors' levels were 0.4 to 1.2 eV deeper than measured. Any check of this hybrid's levels against measurement, here or in the notes, used r²SCAN's step from the supercell's highest filled level to the valence-band top. None was repeated with the hybrid's own step, which is used here. That step is calculated in our DFT code, and is taken to be the same in VASP."}, "notes": ["Only the nearest neighbours are listed, so longer bonds may be left out."], "caution": "Some of these results are doubtful; see the notes after them.", "values": {"host_band_gap_eV": 1.59, "stable_charges": [0, -1], "further_charges_may_be_stable": true, "transition_levels": [{"charges": "0/-1", "above_valence_band_eV": null, "below_conduction_band_eV": null}]}, "structure": {"cell": {"a": 8.502, "b": 6.027, "c": 6.167}, "sites": [["Ir", "8d", 0.1078, 0.2493, 0.0297], ["S", "4c", 0, 0.5452, 0.25], ["S", "8d", 0.1502, 0.1093, 0.391]], "relaxed_in": "r²SCAN", "starting_structure": "a calculated one from the Materials Project"}, "ground_state": {"method": "r²SCAN", "program": "our DFT code", "energy_above_hull_meV_per_atom": 0, "magnetic_order": "none"}, "notes_on_the_results": {"notes": ["Charges from +1 to −1 were calculated, in a supercell of 80 atoms whose images lie 12.1 Å apart. There, at one mean-value k-point, away from Γ, VASP relaxed seven defect structures with PBEsol, and then, with r²SCAN, the best at each charge that the defect held. A relaxation stops, often at its first step in the second functional, once it is predicted to gain under 4 meV more in the first or 8 meV in the second, and that gain is counted. One that runs out of steps may have up to 50 meV left. The size correction (after Kumagai and Oba) uses a static permittivity of 16.7 to 18.4 by axis. Of two sites it is on the one that is lowest at a charge of −1, by 0.09 eV in PBEsol. Its other charges were started only there, and on another site its levels may differ.", "VASP then ran DD-RSH-CAM on three of the defect's structures and on the perfect cell, with the atoms held. Those are the states that were stable in r²SCAN or might become so, and the hybrid hasn't tested any other charge. The valence-band top is the perfect cell's highest level, moved by DD-RSH-CAM's own step from its k-point to the true top, and the gap of 1.6 eV is DD-RSH-CAM's by our DFT code. These values leave out spin–orbit coupling, which narrows the ground state's gap by 0.04 eV. The step from the perfect cell's highest filled level to the valence-band top is 0.36 eV, by two DD-RSH-CAM runs in our DFT code on r²SCAN's structures: the perfect supercell at its one k-point, and the crystal's own cell on a k-mesh. Having only one k-point shifts that level, usually downwards through the exact exchange, and counting the step from it cancels that error. DD-RSH-CAM's share of exact exchange falls from 100% at short range to 6% at long range, which is the inverse of the crystal's electronic permittivity, and is half way between at 0.3 Å. Where a band edge is made of d levels whose shell isn't full, DD-RSH-CAM's gap can be far too wide: by 1 to 3 eV in the monoxides from MnO to NiO (Liu et al., 2020, J. Phys.: Condens. Matter 32, 015502). In our tests it is 0.7 eV too wide in TiO₂, whose shell is empty, and in LiCoO₂, whose cobalt has no moment, it is 6.5 eV where HSE06 gives 4.2.", "A carrier is widely spread in the hybrid. In so small a cell its exchange with itself and the size correction then make its level too deep, so that isn't settled. In our tests such acceptors came out 0.15 to 0.35 eV deeper than measured.", "A charge of +1 isn't counted, since its last carriers are probably the band's own, which only so small a cell holds near the defect.", "As the Fermi level rises through the gap, the defect's charge seems to go from +1 to 0, then −1. (+1/0) isn't settled, and came out 0.05 eV above the valence-band top and 1.54 eV below the conduction-band bottom. (0/−1) isn't settled, and came out 0.12 eV above the valence-band top and 1.47 eV below the conduction-band bottom.", "Counting from the valence-band top, the study from r²SCAN's energies, in HSE06's gap of 1.8 eV, has (0/−1) shallow, about 0.037 eV from the valence-band top by a hydrogen-like model.", "At a charge of −1, it has 4 Ir at 2.39 to 2.44 Å, where S had 4 Ir at 2.35 to 2.41 Å. At a charge of 0, with one unpaired electron and 49% of the atoms' spin on three Ir, one As and one S, it has 4 Ir at 2.37 to 2.49 Å, where S had 4 Ir at 2.35 to 2.41 Å. At a charge of +1, it has 4 Ir at 2.33 to 2.57 Å, where S had 4 Ir at 2.35 to 2.41 Å.", "At a charge of +1 and 0 a carrier has a wide orbital, which in so small a cell gains up to 0.11 eV too much by exchange with itself, so it may be bound that much less.", "Another form of this crystal is 1 meV per atom lower, so this one may be unstable to a distortion that this supercell can't hold.", "The remaining notes are on the crystal's structure and ground state.", "At its size, the gap in r²SCAN is typically 20 to 40% too narrow, by our tests, and can be under half the real one."]}, "run_times": {"this_property": ["Our DFT code, r²SCAN DFPT permittivity and Born charges with their ground state (20 atoms, 72 k-points, further k-points of its own for the field's response): 71 s on 16 vCPUs (AMD EPYC).", "Our DFT code, RPA@r²SCAN dielectric matrix at one q-point with its ground state (20 atoms, 2 k-points, 1,318 empty bands, 150 eV screening cutoff): 34 s on 16 vCPUs (AMD EPYC).", "Our DFT code, DD-RSH-CAM single point (20 atoms, 64 k-points): 4.1 min on 16 vCPUs (AMD EPYC).", "Our DFT code, DD-RSH-CAM's screened stand-in single point with band energies (20 atoms, 64 k-points, bands at 3 k-points): 6.2 min on 16 vCPUs (AMD EPYC).", "Our DFT code, r²SCAN single point (20 atoms, 36 k-points): 16 s on 4 vCPUs (AMD EPYC).", "Our DFT code, HSE06 single point with band energies (20 atoms, 64 k-points, bands at 3 k-points): 4.0 min on 16 vCPUs (AMD EPYC).", "Our DFT code, r²SCAN single point with band energies (20 atoms, 64 k-points, bands at 4 k-points): 18 s on 4 vCPUs (AMD EPYC).", "Our DFT code, r²SCAN DFPT Γ-point phonons, permittivity and Born charges with their ground state (20 atoms, 72 k-points, further k-points of its own for the field's response): 2.4 min on 16 vCPUs (AMD EPYC).", "pydefect, finite-size charge corrections, 9 runs: 2 to 3 s each on 4 vCPUs, summing to 20 s.", "Our DFT code, DD-RSH-CAM single point of the perfect supercell for the step to the valence-band top (80 atoms, 1 k-point): 42 s on 16 vCPUs (Intel Xeon).", "Our DFT code, DD-RSH-CAM single point with band edges for the step to the valence-band top (20 atoms, 48 k-points): 46 s on 16 vCPUs (Intel Xeon).", "Its runs, timed or not, include those on the perfect crystal, and the semilocal search for the defect's structures."]}}